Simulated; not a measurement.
{"fragment": "CH3CHC(O)CHCCHCHCH", "formula": "C8H8O", "face": "Ru(0001)", "about": "Part of a network of reactions for the thermal atomic layer deposition of Ru on itself. The slab was cut from the crystal at rev-vdW-DF2's lattice (a = 2.711, c = 4.276 Å), and is 6.4 Å thick, with its lowest 50% of atoms held. In rev-vdW-DF2's tests of this slab with Cl, CO and an adatom, a finer k-mesh than the energies' moved an energy of adsorption by up to 0.01 eV (0.5%), a wider cell (where the site was the same) by 0.01 eV (0.6%), and more held layers by 0.07 eV (3.3%), where the percentages are of those energies' mean size.", "method": "Plane-wave PAW DFT. rev-vdW-DF2 made the structures and vibrations, from starts that learned potentials proposed, and r²SCAN+rVV10, optB88-vdW and RPBE are single points on those structures. optB88-vdW is close kin to rev-vdW-DF2, so their agreement shows little, and RPBE has no dispersion, so it binds large fragments too weakly. A star marks what is adsorbed. Each fragment is alone in its cell on a clean face, where a film that grows is crowded and rough. Energies are electronic, with no zero-point energy unless they say so. The slab is Ru64, with its lowest 32 atoms held, in a cell of 1.02 nm² by 22.5 Å, with a dipole correction. Its k-mesh is 2×2 shifted for structures and 3×3 shifted for energies, which are extrapolated from a Gaussian smearing of 0.2 eV. Each energy had a search for lower electronic states. rev-vdW-DF2's also tested for a magnet, and the other methods have spin only where it found one. Free molecules and solids were relaxed in rev-vdW-DF2 too, in cells and meshes of their own, and each method has one cutoff for them and the slab. Atoms count as bonded within 1.22 times the sum of their covalent radii plus 0.1 Å, and hollows of different stacking aren't told apart. Wavenumbers are with the slab held still, so by the reduced mass the stretch of a bond to one of its atoms is too low, by up to about half where that atom is much the lighter.", "search": "The learned potential PET-MAD relaxed 112 starts, which were made by docking it at random sites. It then tried 96 changes to the lowest. Another learned potential relaxed 144 more starts. DFT relaxed 2 of the proposed structures.", "known_errors": ["Against 9 binding energies of H, O and small molecules on Ru, Rh and Ir, derived from measurements, the mean absolute error was 0.33 eV (29% of the mean size) in rev-vdW-DF2, 0.49 (43%) in r²SCAN+rVV10, 0.33 (29%) in optB88-vdW and 0.29 (25%) in RPBE. In rev-vdW-DF2, all of them were too strong. RPBE's error is mostly that of NH₃ and two alkanes, which it binds too weakly or not at all. In rev-vdW-DF2, 7 differences between them of over 0.2 eV (0.61 on average) were 25% off, and 100% had the right sign. So rev-vdW-DF2 missed our pass mark (0.2 eV and 25%, with differences under 50% off and 85% right in sign). Trends between faces are barely tested. No measured case had a halogen, a precursor or a large ligand, or was on Mo or a compound.", "A random 75 early fragments were searched again, about three times as hard and from another seed. In rev-vdW-DF2 that found a state over 0.1 eV lower (3% of a mean formation energy) in 6 of them, by at most 0.8 eV. The larger ones among them had had about 50 to 65 starts on PET-MAD, where later ones have 112."], "first_starts_that_became_something_else_on_PET-MAD": {"cyclo[CCH(C(CHCH3)(O))CHCHCH]*": 5, "CH3CHC(O)CHCCHCCH* + H*": 4, "cyclo[C(O)CH(CH3)CH(CHCH)CCH]*": 3, "CH3CHC(O)CCCHCHCH2*": 1, "others": 2}, "formation_energy_eV": {"reaction": "8 CH4(g) + H2O(g) → CH3CHC(O)CHCCHCHCH* + 13 H2(g)", "rev-vdW-DF2": 5.91, "r²SCAN+rVV10": 6.6, "optB88-vdW": 6.1, "RPBE": 9.43, "range": "3.52 eV, 50% of their mean size (0.69 eV without RPBE)", "signs": "agree"}, "in_rev-vdW-DF2": {"bonded": "C to 3 Ru (×2); C to 1 Ru (×4); O to 1 Ru", "bonds_to_the_slab_Å": {"C1–Ru(s)": [2.07, 2.12, 2.17], "C3–Ru(s)": [2.26], "C5–Ru(s)": [2.23], "C7–Ru(s)": [2.08, 2.29, 2.41], "C8–Ru(s)": [2.14], "O11–Ru(s)": [2.04], "C12–Ru(s)": [2.21]}, "own_bonds_Å": {"C1–H2": 1.15, "C1–C3": 1.45, "C3–C5": 1.46, "C5–C7": 1.46, "C7–C8": 1.45, "C8–C10": 1.47, "C10–O11": 1.32, "C10–C12": 1.46, "C12–C14": 1.51}, "bader_charge_e": -1.33, "bader_charges_e": {"C1": -0.42, "C3": -0.07, "C5": -0.1, "C7": -0.26, "C8": -0.13, "C10": 0.62, "O11": -1.05, "C12": -0.12, "C14": 0.03}, "work_function_eV": {"clean": 5.3, "with_it": 4.46}, "d_band_centre_of_the_bonded_atoms_when_clean_eV": -1.46, "largest_move_of_a_slab_atom_Å": 0.15, "wavenumbers_cm-1": "75 111 179 190 219 229 283 309 334 353 382 400 421 430 481 503 530 602 633 648 698 772 803 828 845 862 956 965 1006 1021 1043 1083 1116 1128 1161 1268 1304 1311 1338 1347 1355 1398 1426 2483 2879 2932 2965 2983 3006 3011 3040", "poses_and_their_eV_above_it_on_the_structures_mesh": [["C to 3 Ru (×2); C to 1 Ru (×4); O to 1 Ru", 0.0], ["C to 3 Ru (×2); C to 1 Ru (×4); O to 1 Ru", 0.05]], "structure_Å": "C1 0.00 0.00 1.46; H2 -0.07 1.03 1.97; C3 -0.64 -1.10 2.15; H4 -1.43 -0.96 2.89; C5 0.16 -2.33 2.16; H6 -0.04 -3.09 2.93; C7 1.51 -2.11 1.66; C8 2.68 -2.81 2.12; H9 2.56 -3.70 2.76; C10 4.02 -2.20 2.09; O11 4.13 -0.88 2.04; C12 5.22 -3.00 2.25; H13 5.00 -4.03 2.58; C14 6.40 -2.37 2.97; H15 7.31 -2.98 2.84; H16 6.60 -1.35 2.60; H17 6.20 -2.29 4.06; Ru(s) -1.39 -0.75 0.05; Ru(s) 1.43 -0.70 0.14; Ru(s) 0.00 1.65 0.04; Ru(s) -0.02 -3.09 0.07; Ru(s) 2.72 -3.11 -0.01; Ru(s) 4.10 -0.69 0.01; Ru(s) 5.44 -3.09 0.05"}, "run_times": ["a search for a fragment's poses with the learned potential PET-MAD (81 atoms): 502 s on 16 vCPUs (AMD EPYC).", "relaxations with a learned potential, and not DFT (81 atoms): 28 s on one shared H100.", "rev-vdW-DF2 relaxation of a slab, 3 runs (64 to 81 atoms): 29 to 93 s each on 16 vCPUs (AMD EPYC).", "rev-vdW-DF2 single point on a slab, with a search for lower electronic states, 3 runs (64 to 81 atoms): 16 to 310 s each on 16 vCPUs (AMD EPYC).", "r²SCAN+rVV10 single point on a slab, with a search for lower electronic states, 2 runs (64 to 81 atoms): 127 to 130 s each on 16 vCPUs (AMD EPYC).", "optB88-vdW single point on a slab, with a search for lower electronic states, 2 runs (64 to 81 atoms): 32 to 42 s each on 16 vCPUs (AMD EPYC).", "RPBE single point on a slab, with a search for lower electronic states, 2 runs (64 to 81 atoms): 24 to 40 s each on 16 vCPUs (AMD EPYC, Intel Xeon).", "rev-vdW-DF2 force constants of an adsorbate by finite differences in the DFT code, 3 runs (81 atoms): 424 to 489 s each on 16 vCPUs (AMD EPYC)."]}